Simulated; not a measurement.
{"title": "Cl• breaking the Si–N back bond of (*N)₂SiF₂, from the Si side, on β-Si₃N₄(0001) with 6.0 F and 6.0 NH per nm² (after 1 HF)", "sort": "a radical's attack on a back bond", "process": "chemical etching, by neutral molecules or atoms in a vacuum, with no ions, light or solvent", "equation": "(*N)₂SiF₂ + Cl(g) → (*N)SiClF₂ + *N•", "notation": "A star marks an atom that is bound to the rest of the solid, a dot a dangling bond, and (g) one molecule or atom in the gas.", "surface": "β-Si₃N₄(0001) with 6.0 F and 6.0 NH per nm². The surface had already been through (*N)₂(*NH)SiF + HF(g) → (*N)₂SiF₂···*NH₂. Each earlier step gave the lowest such product that a search found, whatever its barrier. The reacting atom also has a dative bond to *NH₂, which the step's equation leaves out.", "molecules": ["Cl, chlorine atom"], "series": [{"series": "A radical breaks one of a surface atom's bonds (the surface: β-Si₃N₄(0001) with 6.0 F and 6.0 NH per nm²; the site: 1; the bond: to *N (a back bond); the atom's end groups: F₂; the atom's bonds to the solid: 2; the atom that the radical attacks: the reacting one; the earlier steps: 1 × HF)", "what_changes": "the etchant", "here": "Cl"}, {"series": "A radical breaks one of a surface atom's bonds (the etchant: Cl; the atom's end groups: F₂; the atom's bonds to the solid: 2; the atom that the radical attacks: the reacting one; the earlier steps: 1 × HF; the kind of bond: one to the solid)", "what_changes": "the surface and its site", "here": "β-Si₃N₄(0001) with 6.0 F and 6.0 NH per nm²; site 1; (*N)₂SiF₂; bond to *N (a back bond)"}, {"series": "A radical breaks one of a surface atom's bonds (the etchant: Cl; the surface: β-Si₃N₄(0001) with 6.0 F and 6.0 NH per nm²; the site: 1; the atom's end groups at first: F; the atom that the radical attacks: the reacting one; the kind of bond: one to the solid; the earlier steps' gas: HF)", "what_changes": "the number of earlier steps on that atom", "here": "1, (*N)₂SiF₂, bond to *N (a back bond)"}], "method": {"slab": "The slab was cut from the bulk crystal, with five atomic planes. Its lowest layers are held at the bulk's places, and their cut bonds are capped with H. Its top was annealed with the learned potential PET-MAD-S 1.6, and r²SCAN+rVV10 then chose among several forms. For this record DFT relaxed all but the 60 held atoms of the slab's 143 (Si₄₅N₆₀H₂₈F₁₀), in a periodic cell of 13.16 by 13.16 Å at 120° (1.50 nm²) that is 22.5 Å high.", "dft": "Plane-wave PAW DFT, with a cutoff of 570 eV (around which the plane waves fade out), the Γ point alone, Gaussian smearing of 0.01 eV and a dipole correction. Each gas is one molecule in a box, at the same cutoff. Structures were converged on r²SCAN+rVV10's own forces, to 0.03 eV/Å unless a doubt says otherwise, by our optimiser, in which a learned potential only chooses the next point. Each energy is then a single point with a search for lower electronic states, magnetic ones included. The values in HSE06-D3(BJ), rev-vdW-DF2 and RPBE are such single points on r²SCAN+rVV10's structures, and not those methods' own minima or saddles. RPBE has no dispersion term, so can put a state that dispersion binds, as it does a large adsorbed molecule, far too high.", "search": "Paths were searched with the potential PET-MAD (PET-MAD-S 1.6, learned from r²SCAN without spin), with D3(BJ) added. From 2 choices of reacting atoms it relaxed 111 poses with the bonds half made, tried to climb from 9 of them to saddles, and drove the bonds from 26 other starts, and found 16 paths, repeats included. 3 of the lowest paths were then tried in DFT. The record gives one that runs downhill from the gas if there is one, and otherwise the lowest, preferring those without side reactions. Each saddle has a negative curvature in DFT, and was followed down on both sides. A lower path, or another reaction altogether, may exist. Any barrier between the gas and the path's start wasn't searched for in DFT. Beside those counts, a second search from 23 new starts, with another learned potential, offered DFT two further paths. Paths that begin after some other reaction were refused. The lowest product was also sought by a second search, from new starts. Products with no other broken bond were also sought from every side of the bond. In a further try DFT led the etchant to the bond along 5 open lines, which PET-MAD had helped to choose. On a line, one of the etchant's atoms was held near points 0.2 Å apart while the rest relaxed roughly, and was then let go. Saddles were sought freely from the humps of any line that ended as asked. Of 5 starts, 5 gave the step's new bonds with no other change, and none took the etchant to another atom or bond. That gave no whole path that could be used.", "clusters": "A value “on a cluster” is the slab's in HSE06-D3(BJ), plus the named method's less HSE06-D3(BJ)'s on H12ClF2N4Si4, which is cut from each structure around the reacting atoms, with H on its 10 cut bonds. A gas is its own cluster. Those runs are the DFT code's, all-electron and scalar-relativistic, with the functionals in x2c-TZVPPall with added diffuse functions, and with no counterpoise correction. CCSD(T) is on restricted Hartree–Fock orbitals, with a frozen core and frozen natural orbitals, in x2c-TZVPPall, and MP2 adds the step to x2c-QZVPPall with diffuse functions, without extrapolating. Whatever the cluster leaves out, such as most of a molecule's binding by dispersion, stays the hybrid's. As a test of the cut, the change from r²SCAN+rVV10 to HSE06-D3(BJ) in the reaction energy differs by 0.14 eV between cluster and slab, or 17% of that value. The lowest product has a cluster of its own, around its reacting atoms and any other changed bonds, which is cut from the surface before the step too. No test of that cut is given.", "zero_point_terms": "They are harmonic, from the vibrations of 11 atoms at and around the reacting bonds, with all the others held.", "warnings": "The optimiser's points go through the program's interface for dynamics, which can warn of a trajectory's energy whenever the search jumps to an unrelated structure. A real change of electronic state at a given structure shows against its single point, and is then listed as a doubt."}, "known_errors": ["For five abstractions of H from silanes and germane by H or Br atoms in the gas, whose measured activation energies are 0.03 to 0.22 eV, r²SCAN+rVV10 and HSE06-D3(BJ) gave no barrier, and CCSD(T) on r²SCAN+rVV10's paths was 67% too low, so all missed our mark. The highest step of one atom's removal didn't predict the measured activation energies of eight whole etches of Si and SiO₂, and missed our mark. Three of those, all by halogens or their atoms, had a stage for which no path to a stable product was found, and the other five were off by 0.8 eV on average (about 80%).", "In a random 44 steps with a whole barrier, a harder search from another seed moved that by a mean 0.04 eV (3%), and lowered no highest saddle by over 0.05 eV, but in two it found only a barrier 0.3 or 0.5 eV (5 or 48%) higher. Of eight with a partial or stray path, it lowered one by 1.05 eV (75% of those barriers' mean). Of 11 with no barrier, it gave a saddle in one. ", "Energies are electronic ones, extrapolated to no smearing, with no zero-point, thermal or entropy terms and no spin–orbit coupling. They hold for this slab and coverage, and the slab's size wasn't varied for this case.", "A surface that earlier steps prepared may not be in its lowest form. ", "A radical's barrier depends on the side from which it comes, and even a harder search can miss the best side. "], "doubts": ["Semilocal DFT spreads an unpaired electron too widely, which usually lowers a radical's barriers, and can remove them.", "Spin–orbit coupling is left out. It lowers a free halogen atom more than a bound one, so energies from the gas are too low, slightly for Cl and most for I.", "Some of these results are doubtful; see the notes after them."], "reacting_bonds": {"mechanism_searched": "The radical binds to the reacting Si atom, and the bond parts. An attack on the bond's other atom is another step.", "site_and_mechanism": "directly", "bonds_to_form": ["Si85–Cl144"], "bonds_to_break": ["Si85–N79"]}, "outcome": "One saddle was found on the path. ", "values": [{"quantity": "barrier, for a later part of the step", "definition": "The energy of the saddle less that of the adsorbed complex. That minimum lies above the reactants apart in CCSD(T) on a cluster and ωB97M-V on a cluster, so there the rise from the gas is larger.", "eV": {"r²SCAN+rVV10": 0.3, "CCSD(T) on a cluster": 0.23, "HSE06-D3(BJ)": 0.14, "rev-vdW-DF2": 0.45, "RPBE": 0.13, "ωB97M-V on a cluster": 0.08}, "agreement": "The slab's 3 methods with dispersion span 0.31 eV, or 103% of r²SCAN+rVV10's value.", "zero_point_term_to_add_eV": {"r²SCAN+rVV10": -0.01}}, {"quantity": "saddle's energy from the gas, for a later part of the step", "definition": "The energy of the saddle less that of the reactants apart. It's negative where the saddle lies below the gas's level.", "eV": {"r²SCAN+rVV10": -0.23, "CCSD(T) on a cluster": 0.28, "HSE06-D3(BJ)": 0.03, "rev-vdW-DF2": -0.26, "RPBE": -0.06, "ωB97M-V on a cluster": 0.12}, "agreement": "The slab's 3 methods with dispersion lie on both sides of zero, and span 0.29 eV, or 126% of r²SCAN+rVV10's value. RPBE, without dispersion, has the same sign as r²SCAN+rVV10. CCSD(T) on a cluster has the opposite sign to r²SCAN+rVV10. ωB97M-V on a cluster has the opposite sign to r²SCAN+rVV10.", "zero_point_term_to_add_eV": {"r²SCAN+rVV10": -0.01}}, {"quantity": "reverse barrier, for a part of the step", "definition": "The energy of the saddle less that of the path's end.", "eV": {"r²SCAN+rVV10": 0.6, "CCSD(T) on a cluster": 0.64, "HSE06-D3(BJ)": 0.56, "rev-vdW-DF2": 0.57, "RPBE": 0.85, "ωB97M-V on a cluster": 0.57}, "agreement": "The slab's 3 methods with dispersion span 0.04 eV, or 7% of r²SCAN+rVV10's value.", "zero_point_term_to_add_eV": {"r²SCAN+rVV10": 0.04}}, {"quantity": "largest rise", "definition": "Each method's own largest rise from one state to a later one, between the reactants and the products, among the states that it calculated. In r²SCAN+rVV10 it's from the adsorbed complex to the saddle.", "eV": {"r²SCAN+rVV10": 0.3, "CCSD(T) on a cluster": 0.28, "HSE06-D3(BJ)": 0.14, "rev-vdW-DF2": 0.45, "RPBE": 0.13, "ωB97M-V on a cluster": 0.12}, "agreement": "The slab's 3 methods with dispersion span 0.31 eV, or 103% of r²SCAN+rVV10's value.", "zero_point_term_to_add_eV": {"r²SCAN+rVV10": -0.01}}, {"quantity": "adsorption energy", "definition": "The energy of the adsorbed complex less that of the reactants apart. It's negative where the gas binds, before it reacts. Only places near the reacting sites were searched.", "eV": {"r²SCAN+rVV10": -0.52, "CCSD(T) on a cluster": 0.05, "HSE06-D3(BJ)": -0.11, "rev-vdW-DF2": -0.7, "RPBE": -0.19, "ωB97M-V on a cluster": 0.04}, "agreement": "The slab's 3 methods with dispersion agree on the sign, and span 0.59 eV, or 113% of r²SCAN+rVV10's value. RPBE, without dispersion, has the same sign as r²SCAN+rVV10. CCSD(T) on a cluster has the opposite sign to r²SCAN+rVV10. ωB97M-V on a cluster has the opposite sign to r²SCAN+rVV10.", "zero_point_term_to_add_eV": {"r²SCAN+rVV10": 0.0}}, {"quantity": "reaction energy", "definition": "The energy of the path's end less that of the reactants apart. It's negative where the step releases energy. The product is the minimum in which this path ends, and may not be the lowest.", "eV": {"r²SCAN+rVV10": -0.83, "CCSD(T) on a cluster": -0.36, "HSE06-D3(BJ)": -0.53, "rev-vdW-DF2": -0.83, "RPBE": -0.92, "ωB97M-V on a cluster": -0.45}, "agreement": "The slab's 3 methods with dispersion agree on the sign, and span 0.30 eV, or 36% of r²SCAN+rVV10's value. RPBE, without dispersion, has the same sign as r²SCAN+rVV10.", "zero_point_term_to_add_eV": {"r²SCAN+rVV10": -0.04}}, {"quantity": "reaction energy to the lowest product found", "definition": "The same equation's energy, to the lowest product of a separate search over sites and conformers, which a learned potential proposed and DFT relaxed. No path to that product was calculated. This case's series take this value. Its route or site: directly. In it N79 is bonded to Si43 and Si67; Si85 is bonded to F142, F133, N94 and Cl144; Cl144 is bonded to Si85. The lowest product also has Si85–N99 parted, which its energy includes.", "eV": {"r²SCAN+rVV10": -0.85, "CCSD(T) on a cluster": -0.4, "HSE06-D3(BJ)": -0.56, "rev-vdW-DF2": -0.85, "RPBE": -0.95, "ωB97M-V on a cluster": -0.48}, "agreement": "The slab's 3 methods with dispersion agree on the sign, and span 0.29 eV, or 34% of r²SCAN+rVV10's value. RPBE, without dispersion, has the same sign as r²SCAN+rVV10."}], "notes": ["The first search's path had its top at -0.23 eV from the reactants apart in r²SCAN+rVV10, and a saddle at which none of the step's bonds was clearly changing. So the search was repeated from another seed. That gave a path whose saddles and end reach -0.23 eV, and whose end, which may be no minimum or may have reacted further, lies at -0.83 eV. It was less sound or not clearly better, so this record gives the first. The first's end lies at -0.83 eV."], "states": {"about": "All of these are r²SCAN+rVV10's, unless a key names another method. An atom's number is its place in the cell, and a bonded neighbour is any atom within about 1.3 times the sum of the covalent radii, which at a saddle can be a mere contact. Energies count from the surface before the step, with any arriving gas far away. An imaginary wavenumber is from DFT's curvature along a direction that the optimiser's model gave, so its size is a lower limit. Stiff vibrations are the harmonic ones above 1300 cm⁻¹, of the atoms around the reacting bonds alone. Atoms' moments are Hirshfeld's. A slab's gap and edges are those of the whole thin slab at its k-points, surface states and underside included, so they aren't the material's own. The dipole is the whole cell's, and is positive where its positive end is on top.", "in_order": [{"state": "the surface before the step", "is": "a minimum", "lengths_Å": {"Si85–N79": 1.82}, "stiff_vibrations_per_cm": [1591, 3415, 3439], "bonded_neighbours_Å": {"N79": "Si67 1.73, Si43 1.73, Si85 1.82", "Si85": "F133 1.65, F142 1.65, N94 1.74, N79 1.82, N99 1.96"}, "bader_charges_e": {"N79": -2.38, "Si85": 3.28}, "gap_eV": {"r²SCAN+rVV10": 4.66, "HSE06-D3(BJ)": 5.05}, "band_edges_from_the_vacuum_eV": {"r²SCAN+rVV10": {"highest_filled": -6.47, "lowest_empty": -1.81}, "HSE06-D3(BJ)": {"highest_filled": -7.13, "lowest_empty": -2.08}}, "dipole_e_Å": -1.11}, {"state": "the arriving gas", "is": "an atom of Cl", "bonded_neighbours_Å": {"Cl144": "none"}, "bader_charges_e": {"Cl144": 0.0}, "moments_muB": {"molecule": 1.0, "Cl144": 1.0}}, {"state": "the adsorbed complex", "is": "a minimum off the path, the lowest that was found with the gas whole, which may lie at another site", "energy_eV": -0.52, "lengths_Å": {"Cl144–H126": 2.34, "Cl144–H129": 2.35}, "stiff_vibrations_per_cm": [1572, 3209, 3394], "bonded_neighbours_Å": {"H126": "N102 1.03", "H129": "N105 1.03", "Cl144": "none"}, "bader_charges_e": {"H126": 0.46, "H129": 0.46, "Cl144": -0.39}, "moments_muB": {"cell": 1.0, "Cl144": 0.47}, "gap_eV": {"r²SCAN+rVV10": 0.07, "HSE06-D3(BJ)": 0.14}, "dipole_e_Å": -1.69}, {"state": "the path's start", "is": "a minimum", "energy_eV": -0.51, "lengths_Å": {"Si85–Cl144": 2.45, "Si85–N79": 1.82}}, {"state": "the saddle", "is": "a saddle", "energy_eV": -0.23, "lengths_Å": {"Si85–Cl144": 2.08, "Si85–N79": 2.84}, "angles_deg": {"N79–Si85–Cl144": 169}, "imaginary_wavenumber_per_cm": 31, "stiff_vibrations_per_cm": [1605, 3372, 3462], "bonded_neighbours_Å": {"N79": "Si43 1.72, Si67 1.73", "Si85": "F142 1.63, F133 1.64, N94 1.79, N99 2.02, Cl144 2.08", "Cl144": "Si85 2.08"}, "bader_charges_e": {"N79": -1.75, "Si85": 3.24, "Cl144": -0.78}, "moments_muB": {"cell": -1.0, "N79": -0.64}, "gap_eV": {"r²SCAN+rVV10": 0.88, "HSE06-D3(BJ)": 1.85}, "dipole_e_Å": -1.44}, {"state": "the path's end", "is": "a minimum", "energy_eV": -0.83, "lengths_Å": {"Si85–Cl144": 2.01, "Si85–N79": 3.74}, "stiff_vibrations_per_cm": [1548, 3387, 3582], "bonded_neighbours_Å": {"N79": "Si43 1.70, Si67 1.71", "Si85": "F142 1.59, F133 1.59, N94 1.70, Cl144 2.01", "Cl144": "Si85 2.01"}, "bader_charges_e": {"N79": -1.75, "Si85": 3.26, "Cl144": -0.76}, "moments_muB": {"cell": -1.0, "N79": -0.63}, "gap_eV": {"r²SCAN+rVV10": 0.91, "HSE06-D3(BJ)": 1.86}, "dipole_e_Å": -1.07, "other_bonds_since_the_reactants": "Si85–N99 parted"}]}, "structures": {"about": "Positions in Å of the reacting groups and the atoms that hold them, with the vacuum along +z. The minima and saddles are r²SCAN+rVV10's. The slab is periodic in its plane, so two bonded atoms may be printed a cell apart.", "the path's start": "Si43 1.50 2.17 10.16; Si67 2.67 -0.20 11.58; N79 1.88 1.34 11.62; Si85 1.53 1.91 13.31; N94 2.15 3.69 13.12; N99 -0.28 2.54 13.03; F133 2.90 1.29 13.96; F142 0.69 0.64 13.95; Cl144 1.45 3.03 15.49", "the saddle": "Si43 1.52 2.20 10.11; Si67 2.71 -0.22 11.57; N79 1.98 1.35 11.53; Si85 1.39 2.36 14.12; N94 2.09 3.78 13.29; N99 -0.38 2.63 13.18; F133 2.83 1.81 14.69; F142 0.84 0.82 14.08; Cl144 0.59 2.99 15.94", "the path's end": "Si43 1.51 2.21 10.10; Si67 2.70 -0.21 11.56; N79 2.01 1.35 11.48; Si85 2.09 2.89 14.88; N94 2.27 3.94 13.56; N99 -0.16 2.41 12.95; F133 3.46 2.90 15.68; F142 1.96 1.35 14.49; Cl144 0.63 3.23 16.23"}, "notes_on_the_results": {"doubts": ["The crystal's own narrow channels run straight through the slab, to its held back. Its lowest empty level lies at its back.", "By the path's end, Si85–N99 parted too. The equation doesn't show that, and the energies include it.", "In the adsorbed complex the gas has no covalent bond to the surface, but has taken 0.4 of an electron from it by Bader's charges, and the gap is only 0.07 eV. Semilocal DFT favours such a transfer, so that state is probably too low.", "At the saddle none of the step's own bonds is clearly forming or breaking: each is either well beyond a bond's length or little changed by the unstable mode, in which F133 moves most. So it's either a very loose saddle or that of another motion on the way, such as a group's turning. Values that rest on it are this path's, and a better path may lie lower."]}, "run_times": ["search for the lowest product with the learned potential PET-MAD and D3(BJ), 4 runs (143 to 144 atoms): 392 to 783 s each on 16 vCPUs (AMD EPYC, Intel Xeon).", "r²SCAN+rVV10 relaxation, with the learned potential PET-MAD choosing the steps, 11 runs (141 to 144 atoms): 34 to 1,126 s each on 16 vCPUs (AMD EPYC, Intel Xeon).", "r²SCAN+rVV10 single point, with a search for lower electronic states, 17 runs (141 to 144 atoms): 45 to 823 s each on 16 vCPUs (AMD EPYC, Intel Xeon, Intel Xeon 6975P-C).", "r²SCAN+rVV10 relaxation of a molecule in the DFT code, with the learned potential PET-MAD choosing the steps, 2 runs (1 to 2 atoms): 11 to 77 s each on 8 vCPUs (AMD EPYC).", "r²SCAN+rVV10 single point of a molecule in the DFT code, with a search for lower electronic states, 2 runs (1 to 2 atoms): 17 to 131 s each on 8 vCPUs (AMD EPYC).", "relaxations with the learned potential PET-MAD and D3(BJ) (143 atoms): 470 s on 8 vCPUs (AMD EPYC).", "search for the step's paths with the learned potential PET-MAD and D3(BJ), 2 runs (144 atoms): 4,143 to 9,370 s each on 16 vCPUs (AMD EPYC).", "starts for a second search with the learned potential PET-MAD and D3(BJ), 2 runs (144 atoms): 274 to 302 s each on 8 vCPUs (AMD EPYC, Intel Xeon).", "searches for saddles and their ends with a learned potential, and not DFT, 2 runs (144 atoms): 128 to 152 s each on one shared H100.", "single points on a second search's paths with the learned potential PET-MAD and D3(BJ), 2 runs (144 atoms): 81 to 101 s each on 4 vCPUs (AMD EPYC, Intel Xeon).", "r²SCAN+rVV10 search for saddles and their ends in the DFT code, with the learned potential PET-MAD choosing the steps, 3 runs (144 atoms): 3,537 to 9,280 s each on 16 vCPUs (Intel Xeon).", "first guesses at the step's saddles with the learned potential PET-MAD and D3(BJ) (144 atoms): 486 s on 16 vCPUs (AMD EPYC).", "relaxations with a learned potential, and not DFT (144 atoms): 35 s on one shared H100.", "rev-vdW-DF2 single point, with a search for lower electronic states, 2 runs (143 to 144 atoms): 53 to 159 s each on 16 vCPUs (AMD EPYC, Intel Xeon).", "RPBE single point, with a search for lower electronic states, 2 runs (143 to 144 atoms): 47 to 82 s each on 16 vCPUs (AMD EPYC 9755).", "HSE06-D3(BJ) single point, with a search for lower electronic states, 2 runs (143 to 144 atoms): 17 s each on one H100.", "rev-vdW-DF2 single point of a molecule in the DFT code, with a search for lower electronic states (1 atoms): 84 s on 8 vCPUs (AMD EPYC).", "RPBE single point of a molecule in the DFT code, with a search for lower electronic states (1 atoms): 26 s on 8 vCPUs (AMD EPYC).", "HSE06-D3(BJ) single point of a molecule in the DFT code, with a search for lower electronic states (1 atoms): 34 s on 8 vCPUs (AMD EPYC).", "rev-vdW-DF2 single points on 3 structures in the DFT code, with a search for lower electronic states, 2 runs (144 atoms): 277 to 356 s each on 16 vCPUs (Intel Xeon).", "RPBE single points on 3 structures in the DFT code, with a search for lower electronic states, 2 runs (144 atoms): 196 to 326 s each on 16 vCPUs (Intel Xeon).", "HSE06-D3(BJ) single points on 3 structures in the DFT code, with a search for lower electronic states, 2 runs (144 atoms): 68 to 81 s each on one H100.", "r²SCAN+rVV10 force constants by finite differences in the DFT code, 6 runs (143 to 144 atoms): 796 to 2,748 s each on 16 vCPUs (AMD EPYC, Intel Xeon).", "r²SCAN+rVV10 force constants by finite differences in the DFT code (1 atoms): 99 s on 8 vCPUs (AMD EPYC).", "search for open lines to the bond with the learned potential PET-MAD and D3(BJ) (144 atoms): 1,494 s on 16 vCPUs (AMD EPYC).", "r²SCAN+rVV10 search for a direct attack in the DFT code, with the learned potential PET-MAD choosing the steps, 5 runs (144 atoms): 1,722 to 4,582 s each on 16 vCPUs (AMD EPYC, Intel Xeon).", "search for an intact product with the learned potential PET-MAD and D3(BJ) (144 atoms): 791 s on 16 vCPUs (Intel Xeon).", "single points of a molecule or a capped cluster in HSE06-D3(BJ), ωB97M-V, r²SCAN+rVV10, in a triple-zeta basis, in the DFT code, 6 runs (1 to 23 atoms): 4 to 225 s each on 8 vCPUs (AMD EPYC, Intel Xeon).", "CCSD(T) of a molecule or a capped cluster in a triple-zeta basis, with MP2 in a quadruple-zeta one, in the DFT code, 5 runs (22 to 23 atoms): 61 to 3,423 s each on 32 vCPUs (AMD EPYC, Intel Xeon).", "CCSD(T) of a molecule or a capped cluster in a triple-zeta basis, with MP2 in a quadruple-zeta one, in the DFT code (1 atoms): 3 s on 8 vCPUs (AMD EPYC)."]}